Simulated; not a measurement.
{"formula": "Rb5SbS4Br2", "space_group": "Amm2", "property": "refractive index and optical absorption", "method": {"name": "r²SCAN+rVV10 by independent particles, moved to HSE06's gap, without excitons, local fields, phonons or spin–orbit coupling", "program": "dft", "known_error": "In our tests on 54 crystals with direct gaps over 1.2 eV, it missed the refractive index measured below the gap by 3% on average, while Abbe numbers were about a quarter too high, and absorption near the edge was often only half the measured."}, "notes": ["If p, d or f levels of Sb form a band edge, spin–orbit coupling mixes them, which can brighten a weak or forbidden transition, though not one that parity forbids.", "The onsets share the error of HSE06's gap. In our tests on 150 semiconductors to which it gave 1 to 4 eV, HSE06 missed the measured gap by 0.3 eV on average, and was up to about 1 eV too narrow in ionic ones.", "Coordinates of k are in the reciprocal axes of the conventional cell.", "The remaining notes are on the crystal's structure and ground state.", "The gap in r²SCAN+rVV10 is typically 20 to 30% too narrow, by our tests."], "structure": {"cell": {"a": 10.108, "b": 11.038, "c": 7.954}, "sites": [["Rb", "2a", 0, 0, 0], ["Rb", "8f", 0.2664, 0.1915, 0.4679], ["Sb", "2b", 0.5, 0, 0.9461], ["S", "4c", 0.3101, 0, 0.1157], ["S", "4e", 0.5, 0.1686, 0.7676], ["Br", "4d", 0, 0.2288, 0.7224]], "relaxed_in": "r²SCAN+rVV10", "starting_structure": "a calculated one from the Alexandria database"}, "values": {"refractive_index_at_long_wavelengths": 1.78, "electronic_permittivity": 3.17, "refractive_index_at_589_nm": 1.83, "refractive_index_at_589_nm_by_polarisation": {"along a": 1.84, "along b": 1.82, "along c": 1.83}, "birefringence_at_long_wavelengths": 0.013, "birefringence_at_589_nm": 0.012, "abbe_number": 20, "onset_of_direct_absorption_at_1_per_μm_eV": 3.76, "onset_above_band_gap_eV": 0.27, "onset_of_direct_absorption_at_10_per_μm_eV": 4.17, "direct_absorption_at_589_nm_per_μm": 0, "efficiency_of_an_ideal_solar_cell_0.5_μm_thick_by_direct_absorption_percent": 0.4}, "ground_state": {"method": "r²SCAN+rVV10", "program": "dft", "energy_above_hull_meV_per_atom": 55, "magnetic_order": "none"}, "notes_on_the_results": {"notes": ["Every transition is moved up by 0.80 eV, which makes the least direct gap 3.59 eV, as in HSE06. The band gap in HSE06 is 3.49 eV, and without phonons nothing is absorbed between the two.", "The transition across r²SCAN+rVV10's least direct gap, at the zone-boundary point k = (0, 1, 0), is weak: its Kane energy 2|p|²/m is 0.02 eV, as a mean over polarisations (0.00 along a, 0.06 along b and 0.00 along c). The first transition at that point whose mean Kane energy is 1 eV or more lies 2.12 eV higher.", "The polarisations' onsets lie close together: their spread, from where one reaches 1 per μm to where all do, is 0.04 eV.", "Up to 11 eV, the mean ε₂, smoothed by 0.1 eV, has peaks of 1.9 at 4.4 eV, 6.2 at 6.8 eV and 4.1 at 8.6 eV."]}, "run_times": {"this_property": ["HSE06 single point with band energies (12 atoms, 24 k-points, bands at 2 k-points): 22 s on 16 vCPUs (Intel Xeon).", "r²SCAN+rVV10 single point with independent-particle optics (12 atoms, 48 k-points, 124 bands, k·p interpolation between the k-points): 1.7 min on 4 vCPUs (Intel Xeon).", "r²SCAN+rVV10 single point with independent-particle optics (12 atoms, 48 k-points, 1 k-point for the optics, 30 empty bands): 58 s on 4 vCPUs (Intel Xeon).", "Together these used 16 vCPU-minutes."]}}